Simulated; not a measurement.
{"formula": "VFe3Pt12", "space_group": "P4/mmm", "property": "relaxed structure and formation energy", "method": {"name": "r²SCAN", "program": "our DFT code", "known_error": "On magnetic metals in our tests, it missed measured formation enthalpies by 0.08 eV per atom and volumes by 2% on average. Its competing phases and elements may have used any of our builds. Put on one zero, their energies agreed within 0.13 meV per atom in nine of ten, but about one magnetic run in fifty ended in another state."}, "notes": ["A learned potential took the relaxation's first steps, and DFT finished it. No distortion of lower symmetry was looked for, except any that an order of spins or orbitals brings, so the crystal may be unstable against one.", "The values with spin–orbit coupling rest on a further run, with no atom moved and the spins started along c. All the others leave it out. In our tests on six compounds, our DFT code and VASP differed by 0.01 eV per atom on average in the coupling's effect on the formation energy.", "The hull is built from a list of measured and predicted phases of these elements, in the same method. Most of those were relaxed by a learned potential and then loosely by DFT, which in a few left the potential's cell as it was.", "In our tests the cohesive energies of 22 transition metals missed by 0.4 eV per atom on average, and a compound carries its elements' errors in proportion.", "The states at the Fermi level are averaged over about 0.1 eV.", "A label such as Fe1 counts that element's sites, in the structure's order.", "The formation energy is relative to bcc V, ferromagnetic bcc Fe and fcc Pt.", "Our list of phases has no other structure of this formula, so none was compared.", "r²SCAN puts the magnetic metals Cr, Fe and Co too low in energy beside many of their compounds, so one that has been made can seem unstable, most of all where that element is among its competing phases. In our tests, the formation energies of CoSb, Co₂P, Zr₂Co, HfCo₂, FeGe, FeSi and Cr₃Si lay about 0.1 to 0.2 eV per atom above measured ones, but those of Pt's alloys with Cr or Fe (CrPt₃, FePt, FePt₃ and Fe₃Pt) lay about as far below.", "r²SCAN can give a metal moments that are too large, or that the real one lacks, and can choose the wrong order."], "values": {"formation_energy_eV_per_atom": -0.361, "energy_above_hull_meV_per_atom": 0, "cohesive_energy_eV_per_atom": 5.79, "band_gap_eV": 0.0, "states_at_fermi_level_per_eV_per_atom": 0.69, "unenhanced_sommerfeld_coefficient_mJ_per_K2_per_mol_of_atoms": 1.62, "density_g_per_cm3": 18.09, "volume_Å3_per_atom": 14.68, "magnetic_order": "ferrimagnetic", "kind_of_order_is_decided_in_this_method": true, "net_moment_μB_per_formula_unit": 6.04, "formation_energy_with_spin_orbit_eV_per_atom": -0.343, "band_gap_with_spin_orbit_eV": 0.0, "states_at_fermi_level_with_spin_orbit_per_eV_per_atom": 0.72, "dimensions_of_bonding": 3, "is_polar": false, "nearest_neighbours_Å": {"Fe–Pt": 2.71, "Pt–Pt": 2.74, "V–Pt": 2.74}, "neighbours": {"V": "12 Pt (8 at 2.74 and 4 at 2.75 Å) [cuboctahedron]", "Fe1 and Fe2": "12 Pt at 2.71 to 2.78 Å [cuboctahedron]", "Pt1": "8 Pt at 2.74 Å and 4 V at 2.75 Å [cuboctahedron]", "Pt2 and Pt3": "8 Pt at 2.74 to 2.75 Å and 4 Fe at 2.75 Å [cuboctahedron]", "Pt4": "2 V at 2.74 Å, 8 Pt (2 at 2.74 and 6 at 2.75 Å) and 2 Fe at 2.78 Å [cuboctahedron]", "Pt5": "4 Fe (2 at 2.71 and 2 at 2.74 Å) and 8 Pt (2 at 2.74 and 6 at 2.75 Å) [cuboctahedron]"}, "shortest_distances_of_other_pairs_Å": {"Fe–Fe": 3.82, "V–V": 3.89, "V–Fe": 3.92}, "lowest_mixture_of_other_formulas": [{"formula": "FePt3", "space_group": "Pm-3m", "share_of_atoms": 0.75, "formation_energy_eV_per_atom": -0.297, "structure_is_from": "the Materials Project"}, {"formula": "VPt3", "space_group": "Pm-3m", "share_of_atoms": 0.25, "formation_energy_eV_per_atom": -0.524, "structure_is_from": "the Materials Project"}], "energy_above_that_mixture_meV_per_atom": -7}, "structure": {"cell": {"a": 3.894, "c": 15.492}, "sites": [["V", "1a", 0, 0, 0], ["Fe", "1b", 0, 0, 0.5], ["Fe", "2g", 0, 0, 0.2533], ["Pt", "1c", 0.5, 0.5, 0], ["Pt", "1d", 0.5, 0.5, 0.5], ["Pt", "2h", 0.5, 0.5, 0.2499], ["Pt", "4i", 0, 0.5, 0.1249], ["Pt", "4i", 0, 0.5, 0.3753]], "relaxed_in": "r²SCAN", "before_relaxation": {"source": "a calculated one from the Alexandria database", "space_group": "P4/mmm", "cell": {"a": 3.917, "c": 15.663}, "sites": [["V", "1a", 0, 0, 0], ["Fe", "1b", 0, 0, 0.5], ["Fe", "2g", 0, 0, 0.2517], ["Pt", "1c", 0.5, 0.5, 0], ["Pt", "1d", 0.5, 0.5, 0.5], ["Pt", "2h", 0.5, 0.5, 0.2496], ["Pt", "4i", 0, 0.5, 0.1237], ["Pt", "4i", 0, 0.5, 0.3747]]}}, "run_times": {"relaxation_and_ground_state": ["The learned potential PET-OMat, first guess at the structure, which DFT may not use (16 atoms): 11 s on 4 vCPUs (Intel Xeon).", "Our DFT code, r²SCAN single point, 9 runs (16 atoms): from 12 s (36 k-points, spin-polarised) to 1.8 min (196 k-points, spin-polarised, light settings) on 4 vCPUs, summing to 10 min.", "Our DFT code, r²SCAN single point, 11 runs (spin-polarised): from 9 s (16 atoms, 256 k-points, light settings) to 81 s (32 atoms, 128 k-points, light settings) on 16 vCPUs, summing to 6.6 min.", "Our DFT code, r²SCAN relaxation, 2 runs (16 atoms, 196 k-points, spin-polarised): 16 s (4 steps) and 21 s (5 steps) on 16 vCPUs.", "Our DFT code, r²SCAN single point with band energies (16 atoms, 864 k-points, bands at 111 k-points, spin-polarised): 38 s on 16 vCPUs (AMD EPYC).", "Our DFT code, r²SCAN single point with density of states (16 atoms, 98 k-points, 784-point k-mesh for the density of states, spin-polarised): 14 s on 16 vCPUs (AMD EPYC).", "Our DFT code, r²SCAN+SOC single point with density of states (16 atoms, 98 k-points, 784-point k-mesh for the density of states): 73 s on 16 vCPUs (AMD EPYC).", "Together these used 3.2 vCPU-hours."]}}